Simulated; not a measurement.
{"formula": "ZnInON", "space_group": "Pca2_1", "property": "piezoelectric response", "method": {"name": "r²SCAN, from the Berry phases and stresses of strained cells, the Born charges and the vibrations at Γ, at 0 K", "program": "dft", "known_error": "In our tests of r²SCAN on three crystals like wurtzite, d₃₃ was 2 to 20% from the measured one, and a soft crystal's coefficients, or those whose electrons' and atoms' parts largely cancel, can be much further off."}, "notes": ["The coefficients are the independent ones of one domain, in Voigt's notation, with x along a and y in the plane of a and b. e is for a held strain, and d for a free crystal. Both change sign in the inverted crystal.", "The remaining notes are on the crystal's structure and ground state.", "The gap of an oxide of Zn, Cd, In or tetravalent Sn in r²SCAN is often half the real one."], "structure": {"cell": {"a": 5.875, "b": 6.817, "c": 5.464}, "sites": [["Zn", "4a", 0.0842, 0.1222, 0], ["In", "4a", 0.0801, 0.6324, 0.0019], ["O", "4a", 0.0925, 0.1096, 0.6263], ["N", "4a", 0.0721, 0.6387, 0.6116]], "relaxed_in": "r²SCAN", "starting_structure": "a calculated one from the Open Quantum Materials Database"}, "values": {"largest_longitudinal_e_C_per_m2": 1.37, "largest_longitudinal_d_pC_per_N": 12.5, "largest_shear_d_pC_per_N": 16.4, "size_of_hydrostatic_d_pC_per_N": 1.1, "largest_longitudinal_g_mV_m_per_N": 84.7, "largest_thickness_coupling_k2_percent": 7.1, "largest_shear_thickness_coupling_k2_percent": 11.2, "largest_clamped_film_e31f_C_per_m2": 1.39, "largest_harvesting_figure_GPa": 14.5, "e_C_per_m2": {"e15": 0.4, "e24": 0.4, "e31": 0.65, "e32": 0.69, "e33": -1.37}, "d_pC_per_N": {"d15": 8.7, "d24": 9.6, "d31": 5.4, "d32": 6.0, "d33": -12.5}, "elastic_constants_GPa": {"C11": 202, "C12": 120, "C13": 93.0, "C22": 217, "C23": 101, "C33": 198, "C44": 42.1, "C55": 46.3, "C66": 47.4}}, "ground_state": {"method": "r²SCAN", "program": "dft", "energy_above_hull_meV_per_atom": 33, "magnetic_order": "none"}, "notes_on_the_results": {"notes": ["The longitudinal e is largest in size along c, at −1.37 C/m². Of that, +0.70 comes from the electrons with the atoms held, and −2.07 from the atoms' shifts, to which the vibration at 337 cm⁻¹ (84% O and 12% Zn, by kinetic energy) gives −1.15.", "A plate's most nearly longitudinal thickness vibration has a coupling k² of up to 7.1%, with the plate's normal along c. Along it, the static permittivity with the cell held is 13.9, and the stiffness against stretching is 198 GPa. A shear thickness vibration's k² is up to 11.2%, with the normal along (x, y, z) = (0.00, 0.55, 0.83). Its motion is along (x, y, z) = (0.00, 0.84, −0.54), with an e of 0.87 C/m² in size and a stiffness at zero field of 51.5 GPa. The static permittivity along that normal is 13.0.", "In a film that its substrate holds in the plane, the transverse coefficient e₃₁,f, which is the charge on its faces for a stretch in the plane, is up to 1.39 C/m² in size, with the film's normal along c. With that normal, e₃₁,f is +1.39 C/m² for a stretch along (x, y, z) = (0.00, 1.00, 0.00), against +1.29 for one across that. Of the +1.39, −0.76 comes from the electrons with the atoms held, and +2.15 from the atoms' shifts, to which the vibration at 337 cm⁻¹ (84% O and 12% Zn, by kinetic energy) gives +1.22. The harvesting figure e₃₁,f²/ε is up to 14.5 GPa, with the normal along c, where the film's relative permittivity is 15.0.", "In size, the largest longitudinal d is 12.5 pC/N, along c. The largest voltage coefficient g of a plate with electrodes on its faces, which is d over the free crystal's permittivity, both along its normal, is 84.7 mV m/N, along c. The largest shear coefficient of any cut is 16.4 pC/N in size, with the field along (x, y, z) = (0.00, 0.53, 0.85), and the shear in a plane that contains the field. The hydrostatic coefficient, which is the polarisation that an equal pressure on all sides gives, is 1.1 pC/N in size. For a field along the polar axis, in whichever sense gives the larger result, the least of the three principal strain coefficients is −6.0 pC/N."]}, "run_times": {"this_property": ["r²SCAN DFPT Γ-point phonons, permittivity and Born charges with their ground state (16 atoms, 200 k-points, further k-points of its own for the field's response): 2.8 min on 16 vCPUs (AMD EPYC).", "r²SCAN single point with Berry-phase polarisation, 7 runs (16 atoms, 504 k-points): 19 to 32 s each on 16 vCPUs (AMD EPYC), summing to 2.8 min.", "Together these used 90 vCPU-minutes."]}}